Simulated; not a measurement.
{"formula": "CsSnCl3", "space_group": "Pm-3m", "property": "the gap and the moments in a hybrid functional", "method": {"name": "a hybrid functional, starting from the crystal as relaxed in r²SCAN+rVV10", "program": "dft", "settings": {"hybrid": "r2SCANh"}, "run_in": "r²SCANh", "as_run": ["The DFT code calculated the crystal as relaxed in r²SCAN+rVV10, with no atom moved, in r²SCANh, which has 10% exact exchange at every range, with the rest of exchange and correlation from r²SCAN."], "in_general": "Bands and any moments are made self-consistent in the hybrid from the ground state's magnetic order, with atoms held and without spin–orbit coupling. The less a crystal screens, the more exact exchange it needs. In our tests against 125 nonmagnetic solids' measured gaps, HSE06 was mostly nearer where PBE0 gave under 5 eV, which averaged 0.5 too wide. PBE0 was nearer above. Beyond 6.5 eV both fell short. The DFT code gives the levels and the moments, and our own scripts find the band edges among them."}, "notes": ["The DFT code calculated the crystal as relaxed in r²SCAN+rVV10, with no atom moved, in r²SCANh, which has 10% exact exchange at every range, with the rest of exchange and correlation from r²SCAN."], "values": {"band_gap_by_r²SCANh_in_eV": 1.18}, "structure": {"cell": {"a": 5.521}, "sites": [["Cs", "1a", 0, 0, 0], ["Sn", "1b", 0.5, 0.5, 0.5], ["Cl", "3c", 0, 0.5, 0.5]], "relaxed_in": "r²SCAN+rVV10", "starting_structure": "a calculated one from the Materials Project"}, "notes_on_the_results": {"notes": ["Band gap (r²SCANh): 1.18 eV, direct, at R. r²SCAN+rVV10's own gap is 0.81 eV, and direct."]}, "run_times": {"this_calculation": ["r²SCANh single point (5 atoms, 5×5×5 k-mesh): 13 s on 16 vCPUs (Intel Xeon).", "r²SCANh single point with band energies (5 atoms, 5×5×5 k-mesh, bands at 1 k-point): 11 s on 16 vCPUs (AMD EPYC).", "Together these used 6.4 vCPU-minutes."]}}